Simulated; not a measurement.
{"formula": "LuY7O12", "space_group": "I2_12_12_1", "property": "electric field gradients and quadrupole couplings", "method": {"name": "r²SCAN", "program": "dft", "known_error": "In our tests on 74 crystals, 83 quadrupole couplings of various elements lay typically 10% from the measured ones, and within 25% four times in five, though small ones can be far off."}, "notes": ["The gradients are for atoms at rest. Vzz is the tensor's principal value of largest size. A coupling is the size of eQVzz/h, for the isotope's tabulated quadrupole moment Q (Stone, IAEA, INDC(NDS)-0833, 2021). A site's number counts its element's sites in the structure's order.", "Spin–orbit coupling is left out, which can move the gradients at and beside Lu. In our tests it moved some heavy elements' by next to nothing, and Bi's in Bi₂Se₃ by over half.", "The remaining notes are on the crystal's structure and ground state.", "The gap in r²SCAN is typically 20 to 30% too narrow, by our tests."], "caution": "Some of these results are doubtful; see the notes after them.", "structure": {"cell": {"a": 10.577, "b": 10.575, "c": 10.584}, "sites": [["Lu", "4a", 0.033, 0, 0.25], ["Y", "4a", 0.5325, 0, 0.25], ["Y", "4b", 0.25, 0.0313, 0], ["Y", "4b", 0.25, 0.5325, 0], ["Y", "4c", 0, 0.25, 0.4664], ["Y", "4c", 0, 0.25, 0.9685], ["Y", "8d", 0.2485, 0.2502, 0.2491], ["O", "8d", 0.1069, 0.1487, 0.1215], ["O", "8d", 0.1101, 0.3478, 0.6199], ["O", "8d", 0.1181, 0.3929, 0.3466], ["O", "8d", 0.1205, 0.1093, 0.8487], ["O", "8d", 0.1512, 0.1199, 0.3894], ["O", "8d", 0.1518, 0.3796, 0.8912]], "relaxed_in": "r²SCAN", "starting_structure": "a guess, made by putting other elements into another crystal's structure, and relaxing or resizing it with learned potentials"}, "values": {"sites": {"Lu": {"Vzz_1e21_V_per_m2": -12.3, "asymmetry": 0.28, "isotope": "175Lu", "quadrupole_coupling_size_MHz": 1036, "highest_NQR_line_MHz": 220}, "Y1": {"Vzz_1e21_V_per_m2": -6.53, "asymmetry": 0.5}, "Y2": {"Vzz_1e21_V_per_m2": -6.87, "asymmetry": 0.3}, "Y3": {"Vzz_1e21_V_per_m2": -6.88, "asymmetry": 0.51}, "Y4": {"Vzz_1e21_V_per_m2": -5.96, "asymmetry": 0.43}, "Y5": {"Vzz_1e21_V_per_m2": -6.12, "asymmetry": 0.48}, "Y6": {"Vzz_1e21_V_per_m2": 12.2, "asymmetry": 0.09}, "O1": {"Vzz_1e21_V_per_m2": 1.66, "asymmetry": 0.44, "Vzz_axis": "at 26° to its shortest bond (to Lu)", "isotope": "17O", "quadrupole_coupling_size_MHz": 1.02, "highest_NQR_line_MHz": 0.297}, "O2": {"Vzz_1e21_V_per_m2": 1.47, "asymmetry": 0.46, "Vzz_axis": "at 78° to its shortest bond (to Y)", "isotope": "17O", "quadrupole_coupling_size_MHz": 0.908, "highest_NQR_line_MHz": 0.262}, "O3": {"Vzz_1e21_V_per_m2": 1.27, "asymmetry": 0.94, "Vzz_axis": "at 73° to its shortest bond (to Lu)", "isotope": "17O", "quadrupole_coupling_size_MHz": 0.786, "highest_NQR_line_MHz": 0.21}, "O4": {"Vzz_1e21_V_per_m2": 1.36, "asymmetry": 0.6, "Vzz_axis": "at 78° to its shortest bond (to Y)", "isotope": "17O", "quadrupole_coupling_size_MHz": 0.843, "highest_NQR_line_MHz": 0.238}, "O5": {"Vzz_1e21_V_per_m2": 1.15, "asymmetry": 0.95, "Vzz_axis": "at 78° to its shortest bond (to Y)", "isotope": "17O", "quadrupole_coupling_size_MHz": 0.712, "highest_NQR_line_MHz": 0.19}, "O6": {"Vzz_1e21_V_per_m2": 1.32, "asymmetry": 0.64, "Vzz_axis": "at 77° to its shortest bond (to Y)", "isotope": "17O", "quadrupole_coupling_size_MHz": 0.817, "highest_NQR_line_MHz": 0.23}}}, "ground_state": {"method": "r²SCAN", "program": "dft", "energy_above_hull_meV_per_atom": 1, "magnetic_order": "none"}, "notes_on_the_results": {"notes": ["By Löwdin's projections, O1's p orbital along the axis of Vzz holds 1.67 electrons, and the two across it 1.68 each on average; O2's p orbital along the axis of Vzz holds 1.67 electrons, and the two across it 1.69 each on average; O4's p orbital along the axis of Vzz holds 1.67 electrons, and the two across it 1.69 each on average. These counts move charge from anions to cations, so they compare only between sites with like neighbours, and to about 0.03 electron. In our tests an imbalance of under 0.2 electron followed the gradient poorly.", "Where the asymmetry is near 1, Vzz's sign and axis say little."]}, "run_times": {"this_property": ["r²SCAN single point with electric field gradients (40 atoms, 72 k-points): 20 s on 16 vCPUs (AMD EPYC).", "r²SCAN single point (40 atoms, 72 k-points): 38 s on 16 vCPUs (AMD EPYC).", "Together these used 15 vCPU-minutes."]}}